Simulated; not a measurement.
{"formula": "Rb8Ru3O8", "space_group": "C2/m", "property": "magnetic ground state among collinear orders", "method": {"name": "r²SCAN+rVV10", "program": "dft", "known_error": "On oxides and halides that come out as metals without a U in our tests, it told rightly whether a magnet has a net moment or is an antiferromagnet in 25 of 44, and gave moments to 32 of 38 that have no magnetic order. Its competing phases and elements may have used any of our builds. Put on one zero, their energies agreed within 0.13 meV per atom in nine of ten, but about one magnetic run in fifty ended in another state."}, "notes": ["The moments are spins alone, and a site's is that within a sphere whose radius is about 0.4 of its atom's shortest bond. That holds only a third to three quarters of a 4d or 5d ion's spin.", "A label such as Ru1 counts that element's sites, in the structure's order.", "Without a U, r²SCAN+rVV10 can turn an insulating oxide or halide with moments into a metal.", "r²SCAN+rVV10 can give a metal moments that are too large, or that the real one lacks, and can choose the wrong order."], "caution": "Some of these results are doubtful; see the notes after them.", "structure": {"cell": {"a": 20.256, "b": 5.697, "c": 8.126, "beta": 107.73}, "sites": [["Rb", "4i", 0.1094, 0, 0.4554], ["Rb", "4i", 0.1674, 0, 0.9504], ["Rb", "4i", 0.3086, 0, 0.7255], ["Rb", "4i", 0.4784, 0, 0.2548], ["Ru", "2a", 0, 0, 0], ["Ru", "4i", 0.3111, 0, 0.2981], ["O", "4i", 0.0208, 0, 0.8041], ["O", "4i", 0.2284, 0, 0.3353], ["O", "4i", 0.3271, 0, 0.091], ["O", "4i", 0.3913, 0, 0.4845]], "relaxed_in": "r²SCAN+rVV10", "starting_structure": "a calculated one from the Alexandria database"}, "values": {"magnetic_order": "ferromagnetic", "kind_of_order_is_decided_in_this_method": false, "net_moment_μB_per_formula_unit": 2.0, "magnetisation_T": 0.052, "site_moments_μB": {"Ru1": -0.15, "Ru2": 0.53, "O2": 0.15, "O3": 0.1}, "spin_polarisation_at_fermi_level_percent": -100, "whole_band_gap_of_the_insulating_spin_eV": 0.81, "list_of_orders": [{"order": "parallel spins", "energy_meV_per_magnetic_atom": 0}, {"order": "spins opposed in none of the Ru2–Ru2 pairs at 5.47 Å, none at 5.51 Å and all at 7.35 Å", "energy_meV_per_magnetic_atom": 0.8}, {"order": "spins opposed in all of the Ru2–Ru2 pairs at 5.47 Å, none at 5.51 Å and none at 7.35 Å", "energy_meV_per_magnetic_atom": 2.1}, {"order": "spins opposed in all of the Ru2–Ru2 pairs at 5.47 Å, all at 5.51 Å and none at 7.35 Å", "energy_meV_per_magnetic_atom": 2.9}]}, "ground_state": {"method": "r²SCAN+rVV10", "program": "dft", "energy_above_hull_meV_per_atom": 78}, "notes_on_the_results": {"notes": ["By their coarse meshes of k-points, the list's energies can be several meV off.", "The polarisation is averaged over about 0.1 eV, and is negative since it favours the minority spin.", "The magnetic order is undecided, since the lowest states are too close to rank with confidence. One of them has a net moment of 0.3 μB per formula unit, and the values are for another.", "This is the lowest state found from 11 collinear starts. The list's distances and energies, per magnetic atom, are from rougher runs with fewer k-points, on the structure relaxed from parallel spins. With the full k-points, and relaxed only where that promised a gain, the best other state lies 0.8 meV per magnetic atom higher. The list leaves out further states, from +3.0 up. The atoms that count as magnetic here are 2/3 of the Ru.", "It is a half-metal, with its gap in the majority spin.", "The ground state leaves out spin–orbit coupling, which is strong on Ru, and can change or remove the moments, and with them the order and any gap."]}}